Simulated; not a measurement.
{"material": "amorphous Si₈₆Y₁₄ oxynitride with 56% N", "family": "silicate glasses and oxynitrides", "design": {"base": "Si", "second": "Y", "second_percent": 14, "third": null, "third_percent": 0, "fourth": null, "fourth_percent": 0, "nitrogen": 56}, "nominal_atomic_percent": {"N": 33.67, "O": 26.45, "Si": 34.29, "Y": 5.58}, "method": "One cell of this glass, which learned potentials quenched from the melt and DFT then relaxed. One cell's values scatter about the glass's. Springs kept the hot anions from pairing. So fast a quench leaves more disorder than a real glass has, and the composition may really crystallise or unmix. VASP then calculated the cells in r²SCAN+rVV10 at one k-point, without spin. A cell counts as relaxed if no force is over 0.15 eV/Å. A learned potential proposes how the ions follow a strain or a field, and directions in which it slides are pinned. That can leave one cell's modulus a fifth too high. The moduli are Voigt's averages, an upper bound. Neighbours are counted within 1.32 times the cation's usual distance to its three nearest anions, and their means are over the cations. The mean bond length averages each kind of bond's median. The formation energy is from the elements' crystals and molecules, whose runs had their own cutoff and k-meshes, with no correction. The electrons' responses are plain r²SCAN's. The spectrum is of independent electrons on a finer mesh, with the empty bands raised by HSE06's shift. Tauc's line is fitted where α is 30,000 to 200,000 per cm, and no gap is given where it ends well below the cells' lowest transitions. The index is at 633 nm, from ε∞ in a finite field, with that spectrum's dispersion.", "check_against_measurements": {"summary": "Against measurements on dense films and bulk glasses of oxides and oxynitrides, this method's mean error, and its root-mean-square error in a change, were: density 1% low and 5% (45 cases); Young's modulus 18% low and 21% (29 cases); index 1% high and 3% (34 cases); dielectric constant κ 3% low and 37% (76 cases); Tauc gap 13% low and 23% (31 cases, and 1 with no value). Over amorphous materials of all sorts, they were 1% high and 2% for 50 bond lengths, and 1% high and 13% for 53 coordination numbers. No formation energy or thermal conductivity was compared.", "properties": {"density": {"bar": "met", "least_change_taken_as_resolved": "12%"}, "Young's modulus": {"bar": "missed, with an error in a change of 21% (23% among films), against a bar of 11% and 64% for predicting no change", "least_change_taken_as_resolved": "26%"}, "refractive index": {"bar": "missed, with an error in a change of 4.1% among films, against a bar of 3.5% and 19% for predicting no change", "least_change_taken_as_resolved": "7%"}, "dielectric constant κ": {"bar": "missed, with an error in a change of 37% (45% among films), against a bar of 15% and 90% for predicting no change", "least_change_taken_as_resolved": "57%"}, "Tauc gap": {"bar": "missed, with an error in a change of 23%, against a bar of 9% and 39% for predicting no change", "least_change_taken_as_resolved": "26%"}, "mean bond length": {"bar": "missed, with an error in a change of 2.7% among films, against a bar of 2% and 22% for predicting no change", "least_change_taken_as_resolved": "4%"}, "mean coordination number": {"bar": "missed, with an error in a change of 13% (15% among films), against a bar of 10% and 69% for predicting no change", "least_change_taken_as_resolved": "17%"}}}, "atoms_in_the_cell": {"N": 34, "O": 28, "Si": 35, "Y": 6}, "density_g_per_cm3": 3.355, "youngs_modulus_gpa": 163.325, "mean_coordination": 4.39, "mean_bond_length_angstrom": 1.849, "formation_energy_ev_per_atom": -1.991, "static_dielectric_constant": 10.871, "refractive_index": 1.913, "tauc_gap_ev": 4.583, "bulk_modulus_gpa": 124.011, "shear_modulus_gpa": 63.774, "electronic_dielectric_constant": 3.565, "hse06_gap_between_levels_at_gamma_ev": 4.388, "failures": [], "structure_from_the_learned_potential": {"cubic_cell_side_angstrom": 10.666, "positions_angstrom": {"N": [[6.567, 8.147, 4.061], [0.944, 0.321, 2.015], [0.936, 2.889, 0.781], [4.179, 8.103, 4.372], [5.47, 2.75, 4.589], [10.211, 6.003, 4.741], [5.265, 0.2, 4.368], [6.125, 1.412, 7.031], [5.153, 2.875, 10.045], [9.801, 2.644, 2.405], [4.796, 1.839, 2.075], [0.999, 5.583, 7.206], [5.648, 8.338, 0.519], [3.438, 6.992, 6.842], [4.561, 9.85, 8.81], [10.143, 8.487, 3.125], [0.158, 9.046, 0.353], [7.213, 6.05, 0.813], [1.608, 7.293, 4.909], [6.858, 4.788, 8.939], [4.606, 5.674, 10.372], [0.205, 3.536, 5.938], [9.065, 1.006, 6.465], [9.57, 1.025, 0.062], [6.086, 0.165, 0.326], [2.812, 4.818, 5.185], [10.303, 9.097, 5.749], [4.857, 6.266, 2.433], [4.422, 4.324, 7.685], [5.497, 5.544, 5.132], [8.042, 2.295, 8.658], [7.384, 2.566, 0.969], [8.293, 9.03, 10.17], [7.831, 4.201, 3.672]], "O": [[2.513, 1.313, 4.164], [10.436, 0.949, 4.513], [3.383, 9.986, 0.471], [2.04, 5.868, 1.02], [9.921, 5.243, 2.125], [8.32, 6.857, 3.168], [2.536, 4.141, 9.762], [2.225, 1.436, 9.471], [8.838, 6.491, 9.627], [7.431, 1.529, 3.292], [2.019, 8.668, 2.404], [8.215, 9.92, 4.386], [1.426, 4.291, 3.074], [2.334, 6.779, 9.365], [9.175, 4.641, 7.758], [7.389, 10.179, 8.039], [6.584, 7.853, 8.418], [9.033, 4.02, 10.412], [10.387, 10.066, 8.616], [0.438, 3.168, 8.693], [1.171, 1.082, 6.581], [7.931, 9.129, 1.943], [7.277, 3.801, 6.325], [9.154, 7.955, 7.721], [1.249, 8.303, 7.797], [2.65, 9.707, 5.736], [5.544, 9.23, 6.392], [3.7, 1.386, 6.3]], "Si": [[1.536, 2.88, 9.86], [7.686, 1.046, 7.522], [0.034, 4.217, 7.527], [0.266, 3.904, 2.018], [5.243, 1.411, 5.689], [9.704, 10.042, 10.174], [9.046, 5.465, 3.595], [5.589, 6.543, 0.882], [8.122, 2.813, 2.548], [1.073, 5.191, 5.463], [5.193, 4.448, 9.237], [6.537, 4.142, 4.928], [8.133, 8.542, 3.472], [4.832, 9.696, 10.48], [8.513, 2.427, 10.305], [2.957, 8.068, 5.558], [2.898, 5.61, 10.373], [10.659, 1.523, 1.374], [7.77, 3.856, 7.857], [0.573, 9.342, 2.017], [5.952, 9.322, 7.934], [5.416, 6.84, 3.927], [0.029, 7.755, 4.624], [8.115, 7.819, 8.934], [10.525, 1.885, 5.89], [7.008, 9.403, 0.634], [9.439, 10.511, 5.219], [7.882, 5.22, 10.212], [2.4, 0.644, 5.64], [5.791, 1.945, 0.631], [10.412, 8.882, 7.422], [4.075, 5.329, 6.342], [5.484, 9.202, 4.794], [2.017, 6.786, 7.789], [5.821, 1.509, 3.369]], "Y": [[1.984, 9.84, 9.503], [3.155, 10.562, 2.562], [3.31, 3.324, 3.594], [9.278, 7.259, 1.098], [2.614, 6.608, 2.909], [4.272, 1.819, 8.418]]}}, "structure_relaxed_by_dft": {"cubic_cell_side_angstrom": 10.65, "positions_angstrom": {"N": [[6.534, 8.151, 4.0], [0.963, 0.324, 2.012], [0.958, 2.886, 0.793], [4.162, 8.072, 4.371], [5.464, 2.747, 4.587], [10.195, 5.993, 4.731], [5.245, 0.2, 4.363], [6.1, 1.408, 7.037], [5.139, 2.876, 10.033], [9.788, 2.647, 2.398], [4.787, 1.829, 2.068], [1.015, 5.574, 7.2], [5.642, 8.323, 0.526], [3.44, 6.975, 6.84], [4.541, 9.824, 8.792], [10.127, 8.477, 3.116], [0.16, 9.027, 0.358], [7.206, 6.049, 0.813], [1.597, 7.256, 4.926], [6.851, 4.785, 8.927], [4.594, 5.669, 10.358], [0.213, 3.532, 5.93], [9.041, 1.005, 6.454], [9.562, 1.021, 0.07], [6.071, 0.165, 0.321], [2.832, 4.817, 5.159], [10.302, 9.095, 5.735], [4.841, 6.235, 2.424], [4.415, 4.31, 7.673], [5.511, 5.543, 5.13], [8.033, 2.292, 8.648], [7.374, 2.562, 0.972], [8.282, 9.009, 10.148], [7.817, 4.191, 3.666]], "O": [[2.498, 1.324, 4.159], [10.414, 0.956, 4.497], [3.374, 9.972, 0.476], [2.022, 5.834, 1.028], [9.899, 5.243, 2.115], [8.3, 6.853, 3.175], [2.531, 4.144, 9.72], [2.213, 1.433, 9.457], [8.84, 6.481, 9.616], [7.422, 1.516, 3.289], [2.02, 8.645, 2.411], [8.192, 9.891, 4.4], [1.404, 4.311, 3.101], [2.318, 6.789, 9.374], [9.168, 4.647, 7.741], [7.366, 10.161, 8.026], [6.57, 7.828, 8.402], [9.027, 4.017, 10.405], [10.372, 10.051, 8.601], [0.422, 3.163, 8.689], [1.159, 1.066, 6.583], [7.938, 9.144, 1.931], [7.27, 3.786, 6.318], [9.149, 7.937, 7.7], [1.256, 8.296, 7.776], [2.646, 9.691, 5.707], [5.547, 9.195, 6.372], [3.685, 1.378, 6.299]], "Si": [[1.529, 2.883, 9.848], [7.668, 1.047, 7.513], [0.043, 4.215, 7.511], [0.269, 3.908, 2.016], [5.228, 1.41, 5.686], [9.694, 10.023, 10.163], [9.027, 5.46, 3.592], [5.584, 6.531, 0.882], [8.112, 2.807, 2.546], [1.092, 5.22, 5.442], [5.187, 4.448, 9.222], [6.531, 4.138, 4.925], [8.115, 8.536, 3.457], [4.821, 9.676, 10.463], [8.506, 2.423, 10.295], [2.949, 8.047, 5.562], [2.89, 5.603, 10.36], [0.001, 1.519, 1.381], [7.767, 3.854, 7.848], [0.578, 9.333, 2.018], [5.933, 9.299, 7.919], [5.411, 6.821, 3.911], [0.026, 7.742, 4.615], [8.106, 7.8, 8.912], [10.503, 1.887, 5.885], [7.002, 9.391, 0.627], [9.423, 10.5, 5.211], [7.877, 5.215, 10.198], [2.385, 0.644, 5.631], [5.784, 1.942, 0.628], [10.401, 8.875, 7.404], [4.076, 5.318, 6.327], [5.463, 9.184, 4.776], [2.024, 6.778, 7.79], [5.811, 1.509, 3.364]], "Y": [[1.989, 9.823, 9.484], [3.161, 10.533, 2.579], [3.293, 3.321, 3.547], [9.279, 7.259, 1.091], [2.608, 6.584, 2.91], [4.242, 1.824, 8.412]]}}, "run_times": ["melt and quench on the learned potential PET-MAD-S 1.6 (with VASP's single points, to correct its pressure), 6 runs (98 to 103 atoms): 5,271 to 6,111 s each on 4 vCPUs (AMD EPYC).", "r²SCAN+rVV10 relaxation in VASP, 6 runs (98 to 103 atoms): 155 to 387 s each on 16 vCPUs (AMD EPYC, Intel Xeon).", "r²SCAN response to a field in VASP, 4 runs (98 to 103 atoms): 615 to 1,580 s each on 16 vCPUs (AMD EPYC, Intel Xeon).", "r²SCAN+rVV10 force constants in VASP, 4 runs (98 to 103 atoms): 318 to 571 s each on 16 vCPUs (AMD EPYC, Intel Xeon).", "r²SCAN+rVV10 elastic constants in VASP, 6 runs (98 to 103 atoms): 435 to 890 s each on 16 vCPUs (AMD EPYC, Intel Xeon).", "HSE06 levels in VASP, 4 runs (98 to 103 atoms): 90 to 156 s each on 16 vCPUs (AMD EPYC, Intel Xeon).", "r²SCAN optical spectrum in VASP, 4 runs (98 to 103 atoms): 354 to 822 s each on 16 vCPUs (AMD EPYC, Intel Xeon)."]}